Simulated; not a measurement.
{"formula": "Rb2Pu3S6", "space_group": "C2/m", "property": "effective masses", "method": {"name": "r²SCAN+rVV10 without spin–orbit coupling or phonons, as the bare bands' conductivity masses, averaged over each edge's carriers at 300 K", "program": "The DFT code and BoltzTraP2 26.3.1", "known_error": "Our tests don't cover masses that fail their checks, or that are from a gap under 0.1 eV."}, "notes": ["Values are capped at 50 mₑ. A heavier mass is only rough, and the interpolation's noise can make it far too light.", "In reality an actinide's 5f bands are much changed by spin–orbit coupling and by correlation, which are left out, so the figures for any edge that is made of them are only a rough guide.", "The remaining notes are on the crystal's structure and ground state.", "A partly filled 5f shell has several states in r²SCAN, and a calculation can end in one that is up to 0.1 eV per atom above the lowest, with another gap and another ranking of the magnetic orders.", "r²SCAN puts the filled 5f levels of plutonium too high and the empty ones too low, so the real gap may be much wider than r²SCAN's.", "r²SCAN+rVV10 can choose the wrong magnetic order, or give one to a crystal that really has none."], "caution": "Some of these results are doubtful; see the notes after them.", "values": {"electron_mass_mₑ": null, "hole_mass_mₑ": null}, "structure": {"cell": {"a": 7.09, "b": 12.232, "c": 8.015, "beta": 106.85}, "sites": [["Rb", "4g", 0, 0.1661, 0], ["Pu", "2c", 0, 0, 0.5], ["Pu", "4h", 0, 0.3343, 0.5], ["S", "4i", 0.2719, 0, 0.3129], ["S", "8j", 0.2291, 0.1697, 0.6876]], "relaxed_in": "r²SCAN+rVV10", "starting_structure": "a calculated one from the Alexandria database"}, "ground_state": {"method": "r²SCAN+rVV10", "program": "dft", "energy_above_hull_meV_per_atom": 9, "magnetic_order": "ferromagnetic", "kind_of_order_is_decided_in_this_method": false}, "notes_on_the_results": {"notes": ["Carrier masses, by BoltzTraP2 on the DFT code's bands in r²SCAN+rVV10 without spin–orbit coupling, whose gap is 0.07 eV. They are averaged over the carriers in all of a band edge's valleys at 300 K, with one relaxation time. Below, k is in the reciprocal axes of the conventional cell. The figures in these notes are only a guide, and aren't given as values.", "Electrons, whose edge lies at the zone-boundary point k = (0.5, 0.5, 0): 0.39 mₑ along b, 1.15 along a and 180 normal to the ab plane, with a harmonic mean of 0.87. Their density-of-states mass, that of one band with both spins which would hold as many carriers as all their valleys do, is 2.08 mₑ. At the edge's own wavevector, the next band of its spin lies 0.22 eV higher. Among the states within 0.1 eV of the edge, that vertical distance falls to about 0.11 eV. The other spin's edge lies about 1.49 eV higher.", "Holes, whose edge lies at a point near k = (0.02, 0.74, 0.49): 0.95 mₑ along b, 7.28 along a and 210 normal to the ab plane, with a harmonic mean of 2.51. Their band comes within 0.02 eV of that edge at the zone-boundary point k = (0.5, 0.5, 0), where the gap counts as direct. Their density-of-states mass, that of one band with both spins which would hold as many carriers as all their valleys do, is 7.23 mₑ. At the edge's own wavevector, the next band of its spin lies 0.17 eV lower. Among the states within 0.1 eV of the edge, that vertical distance falls to about 0.07 eV. The other spin's edge lies about 1.69 eV lower.", "With a gap under 0.1 eV the masses are unsure, since a slight error in the levels could close it, or change a light mass greatly.", "A check of the slopes at some points suggests that the interpolation makes the holes about 11% too heavy.", "The remaining notes are on the crystal's structure and ground state.", "The ground state's moments on plutonium are the spins alone, without the orbital moments that spin–orbit coupling brings. The real moments on plutonium, and their order, may be quite different, or they may vanish.", "The magnetic order is undecided, since the lowest states are too close to rank with confidence."]}, "run_times": {"this_property": ["r²SCAN+rVV10 single point with band energies, 7 runs (11 atoms, 288 k-points, spin-polarised): from 81 s (bands at 55 k-points) to 3.9 min (bands at 320 k-points) on 16 vCPUs, summing to 20 min.", "BoltzTraP2, band interpolation and Boltzmann transport (11 atoms, 9 bands, 681 irreducible k-points): 51 s on 4 vCPUs (Intel Xeon).", "Together these used 5.4 vCPU-hours."]}}